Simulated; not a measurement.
{"title": "HCl splitting its H–Cl bond, from starts over InF and O, on fluorinated bixbyite In₂O₃(111), with 3.4 bridging F per nm², at site 2", "sort": "a cation's further halogenation", "process": "chemical etching, by neutral molecules or atoms in a vacuum, with no ions, light or solvent", "equation": "*InF + HCl(g) → *InF–Cl + H (on 1 O)", "notation": "A star marks an atom that is bound to the rest of the solid, a dot a dangling bond, and (g) one molecule or atom in the gas. A cation is written with every halogen that touches it, shared ones included, and without its other anions, so that isn't its valence.", "surface": "fluorinated bixbyite In₂O₃(111), with 3.4 bridging F per nm².", "molecules": ["HCl, hydrogen chloride"], "series": [{"series": "A molecule parts over two of the surface's atoms (the proton's relay: none; the surface: fluorinated bixbyite In₂O₃(111), with 3.4 bridging F per nm²; the site: 2; the cation's halogens: F; the atoms to which its halves are drawn: In and O)", "what_changes": "the etchant", "here": "HCl"}, {"series": "A molecule parts over two of the surface's atoms (the etchant: HCl; the proton's relay: none; the cation's halogens: F; the atoms to which its halves are drawn: a cation and O)", "what_changes": "the surface and its site", "here": "fluorinated bixbyite In₂O₃(111), with 3.4 bridging F per nm²; site 2, In and O"}], "method": {"slab": "The slab was cut from the bulk crystal, with 3 trilayers, of which the lowest is held. Some of the top layer's O were each exchanged for two F, at places that were sought with the learned potential PET-MAD and ranked in r²SCAN+rVV10. Its back has the same ending, which is held too. For this record DFT relaxed all but the 43 held atoms of the slab's 126 (In₄₈O₆₆F₁₂), in a periodic cell of 14.32 by 14.32 Å at 120° (1.78 nm²) that is 25 Å high. The cell's sides and the held atoms' places were set beforehand, with our DFT code, another plane-wave PAW code.", "dft": "Plane-wave PAW DFT in VASP 6.6.1, with a cutoff of 500 eV, the Γ point alone, Gaussian smearing of 0.01 eV and a dipole correction. Each gas is one molecule in a box, at the same cutoff. The PAW datasets are VASP's Cl_h, F_GW_new, H_GW, In_d and O_GW_new, whose projectors are applied in real space on slabs. Structures were converged on r²SCAN+rVV10's own forces, to 0.03 eV/Å unless a doubt says otherwise, by our optimiser, in which a learned potential only chooses the next point. Each energy is then a single point from a fresh start, with its total moment held at a whole number. Where a closed shell on a slab had orbitals that polarise easily, or a narrow gap, a start with opposed moments was tried too, and a triplet if that won, if the gap was narrow or, in r²SCAN+rVV10, if one atom had filled and empty levels close together. A molecule with a small gap was tried at other total moments. Other methods began from r²SCAN+rVV10's moments, and on a slab kept an open shell's total. The lowest state is given, and that search can miss a lower one. The values in HSE06-D3(BJ), rev-vdW-DF2 and RPBE are such single points on r²SCAN+rVV10's structures, and not those methods' own minima or saddles. RPBE has no dispersion term, so can put a state that dispersion binds, as it does a large adsorbed molecule, far too high. Short launches in RPBE start each run, seed its spins, and print the charges of r²SCAN+rVV10's orbitals, which they then hold still. Their energies and forces, of which VASP can warn, aren't used. HSE06's exact exchange is on VASP's coarser grid (PRECFOCK = Fast), which by an estimate puts about 1% of such cases off by 0.02 to 0.05 eV, or over 10% of a small value.", "search": "Paths were searched with the potential PET-MAD (PET-MAD-S 1.6, learned from r²SCAN without spin), with D3(BJ) added. From 5 choices of reacting atoms it relaxed 80 poses with the bonds half made, tried to climb from 7 of them to saddles, and drove the bonds from 10 other starts, and found 8 paths, repeats included. One of the lowest paths was then tried in DFT. A lower path, or another reaction altogether, may exist. Any barrier between the gas and the path's start wasn't searched for in DFT. Beside those counts, a second search from 26 new starts, with another learned potential, offered DFT two further paths.", "zero_point_terms": "They are harmonic, from the vibrations of 11 atoms at and around the reacting bonds, with all the others held. DFT's are from central differences of 0.03 Å, which soften the turning of an X–H, so that a free H₂'s or HF's reads up to about 200i cm⁻¹. "}, "known_errors": ["This sort of step hasn't been checked against measurements. Where 17 saddles from the same search were set against experiments, mostly for small molecules on silicon and metals, r²SCAN+rVV10's energy from the gas was off by 0.38 eV on average (70% of their mean size), and too low in 16. These checks, and any counts of repeated searches, are from calculations in our DFT code, another code. The quickest 26 of 28 steps that were searched afresh in both codes had the same sort of outcome, though in one a search found only a part of the path. Their r²SCAN+rVV10 barriers and other energies differed by a mean 0.018 eV (under 2%), and by at most 0.05 eV but for two reaction energies (0.13 and 0.28 eV), whose searches probably found different products. The other 2 weren't compared.", "In a random 44 steps with a whole barrier, a harder search from another seed moved that by a mean 0.04 eV (3%), and lowered no highest saddle by over 0.05 eV, but in two it found only a barrier 0.3 or 0.5 eV (5 or 48%) higher. Of eight with a partial or stray path, it lowered one by 1.05 eV (75% of those barriers' mean). Of 11 with no barrier, it gave a saddle in one. ", "Energies are electronic ones, extrapolated to no smearing, with no zero-point, thermal or entropy terms and no spin–orbit coupling. They hold for this slab and coverage, and the slab's size wasn't varied for this case."], "doubts": ["Some of these results are doubtful; see the notes after them."], "reacting_bonds": {"mechanism_searched": "The molecule's Cl goes to In. Its H is drawn towards O, but may end elsewhere.", "site_and_mechanism": "over two bonded atoms", "bonds_to_form": ["In103–Cl127"], "bonds_to_break": ["Cl127–H128"], "pairs_that_the_search_drew_together": ["O115–H128"], "bonds_free_to_break_or_stay": ["In103–O115"]}, "outcome": "No barrier was found along this path. DFT followed it downhill to the reacted state. It starts 0.20 eV below the reactants apart, with the gas's nearest atom 2.5 Å from one of the surface's. The reacting atom loses a halogen on the way, so the path doesn't end in the named product.", "values": [{"quantity": "barrier from the path's start to its end", "definition": "No saddle was found, in r²SCAN+rVV10. The other methods didn't test that.", "eV": {"r²SCAN+rVV10": 0.0}}, {"quantity": "reaction energy, with further reactions", "definition": "The energy of the path's end less that of the reactants apart. It's negative where the step releases energy. The product is the minimum in which this path ends, and may not be the lowest. It isn't that of the equation as written, since other bonds have changed too (in the path's end, In103–F124 parted).", "eV": {"r²SCAN+rVV10": -1.47, "HSE06-D3(BJ)": -1.5, "rev-vdW-DF2": -1.2, "RPBE": -0.65}, "agreement": "The slab's 3 methods with dispersion agree on the sign, and span 0.30 eV, or 20% of r²SCAN+rVV10's value. RPBE, without dispersion, has the same sign as r²SCAN+rVV10.", "zero_point_term_to_add_eV": {"r²SCAN+rVV10": 0.15}}], "states": {"about": "All of these are r²SCAN+rVV10's, unless a key names another method. An atom's number is its place in the cell, and a bonded neighbour is any atom within about 1.3 times the sum of the covalent radii, which at a saddle can be a mere contact. Energies count from the surface before the step, with any arriving gas far away. Stiff vibrations are the harmonic ones above 1300 cm⁻¹, of the atoms around the reacting bonds alone. A slab's gap and edges are those of the whole thin slab at its k-points, surface states and underside included, so they aren't the material's own. Where a molecule has no bound empty level, its LUMO is a state of its box. The dipole is the whole cell's, and is positive where its positive end is on top. Bader's charges are from VASP's smooth valence density, in basins that critic2 found, and in tests lay up to 0.23 e from those of our DFT code (about 6% of Si's, and 10% of H's). ", "in_order": [{"state": "the surface before the step", "is": "a minimum", "lengths_Å": {"In103–O115": 2.2}, "bonded_neighbours_Å": {"In103": "O112 2.15, O88 2.16, O115 2.20, O79 2.25, O93 2.27, F124 2.28", "O115": "In106 2.13, In108 2.14, In103 2.20"}, "bader_charges_e": {"In103": 1.97, "O115": -1.24}, "gap_eV": {"r²SCAN+rVV10": 1.73, "HSE06-D3(BJ)": 2.7}, "band_edges_from_the_vacuum_eV": {"r²SCAN+rVV10": {"highest_filled": -7.26, "lowest_empty": -5.52}, "HSE06-D3(BJ)": {"highest_filled": -7.98, "lowest_empty": -5.27}}, "dipole_e_Å": -0.01}, {"state": "the arriving gas", "is": "a molecule of HCl", "lengths_Å": {"Cl127–H128": 1.28}, "stiff_vibrations_per_cm": [2979], "bonded_neighbours_Å": {"Cl127": "H128 1.28", "H128": "Cl127 1.28"}, "bader_charges_e": {"Cl127": -0.3, "H128": 0.3}, "homo_lumo_gap_eV": {"r²SCAN+rVV10": 7.79, "HSE06-D3(BJ)": 8.3}}, {"state": "the path's start", "is": "no minimum, but the point from which DFT's free relaxation began, as the potential's search placed it", "energy_eV": -0.2, "lengths_Å": {"In103–Cl127": 4.13, "Cl127–H128": 1.29, "O115–H128": 2.53, "In103–O115": 2.22}}, {"state": "the path's end", "is": "a minimum", "energy_eV": -1.47, "lengths_Å": {"In103–Cl127": 2.45, "Cl127–H128": 2.06, "O115–H128": 0.99, "In103–O115": 2.86}, "stiff_vibrations_per_cm": [3339], "bonded_neighbours_Å": {"In103": "O112 2.13, O88 2.14, O93 2.16, O79 2.28, Cl127 2.45", "O115": "H128 0.99, In108 2.14, In106 2.16", "Cl127": "In103 2.45", "H128": "O115 0.99"}, "bader_charges_e": {"In103": 1.88, "O115": -1.32, "Cl127": -0.61, "H128": 0.65, "sum over the atoms from the gas": 0.03}, "gap_eV": {"r²SCAN+rVV10": 1.77, "HSE06-D3(BJ)": 2.73}, "dipole_e_Å": -0.23, "other_bonds_since_the_reactants": "In98–F124 formed, and In103–F124 parted"}]}, "structures": {"about": "Positions in Å of the reacting groups and the atoms that hold them, with the vacuum along +z. The minima and saddles are r²SCAN+rVV10's. The slab is periodic in its plane, so two bonded atoms may be printed a cell apart.", "the path's start": "O79 10.84 5.93 11.16; O88 9.02 7.46 12.51; O93 12.45 7.63 12.85; In103 10.66 6.35 13.37; In106 7.28 6.28 13.50; In108 8.96 2.96 13.49; O112 12.31 5.05 13.79; O115 8.97 5.05 14.00; F124 10.20 8.16 14.67; Cl127 10.55 5.35 17.38; H128 9.81 5.00 16.38", "the path's end": "O79 10.84 5.93 11.23; O88 9.10 7.39 12.74; O93 12.53 7.59 12.86; In103 10.85 6.39 13.47; In106 7.18 6.35 13.54; In108 8.89 2.73 13.45; O112 12.41 4.98 13.76; O115 8.57 4.77 14.04; F124 10.69 9.04 14.52; Cl127 10.20 6.37 15.83; H128 8.97 4.99 14.91"}, "notes_on_the_results": {"doubts": ["By the path's end, In103–F124 parted too. The search didn't ask for that, and the energies include it."]}, "run_times": ["search for the step's paths with the learned potential PET-MAD and D3(BJ) (128 atoms): 3,526 s on 16 vCPUs (AMD EPYC).", "starts for a second search with the learned potential PET-MAD and D3(BJ) (128 atoms): 468 s on 8 vCPUs (AMD EPYC).", "searches for saddles and their ends with a learned potential, and not DFT (128 atoms): 43 s on one shared H100.", "single points on a second search's paths with the learned potential PET-MAD and D3(BJ) (128 atoms): 184 s on 4 vCPUs (AMD EPYC).", "r²SCAN+rVV10 relaxation in VASP, with the learned potential PET-MAD choosing the steps, 2 runs (126 to 128 atoms): 1,007 to 2,486 s each on 32 vCPUs (AMD EPYC, Intel Xeon).", "r²SCAN+rVV10 single point in VASP, after a rough start in RPBE, 4 runs (126 to 128 atoms): 536 to 916 s each on 32 vCPUs (AMD EPYC).", "r²SCAN+rVV10 relaxation of a molecule in VASP, with the learned potential PET-MAD choosing the steps (2 atoms): 57 s on 8 vCPUs (AMD EPYC).", "r²SCAN+rVV10 single point of a molecule in VASP, after a rough start in RPBE (2 atoms): 91 s on 8 vCPUs (AMD EPYC).", "r²SCAN+rVV10 search for saddles and their ends in VASP, with the learned potential PET-MAD choosing the steps (128 atoms): 4,142 s on 32 vCPUs (Intel Xeon).", "search for the lowest product with the learned potential PET-MAD and D3(BJ) (128 atoms): 262 s on 16 vCPUs (Intel Xeon).", "rev-vdW-DF2 single point of a molecule in VASP, after a rough start in RPBE (2 atoms): 48 s on 8 vCPUs (AMD EPYC).", "RPBE single point of a molecule in VASP, after a rough start in RPBE (2 atoms): 26 s on 8 vCPUs (AMD EPYC).", "HSE06-D3(BJ) single point of a molecule in VASP, after a rough start in RPBE (2 atoms): 37 s on 8 vCPUs (AMD EPYC).", "rev-vdW-DF2 single point in VASP, after a rough start in RPBE, 2 runs (126 to 128 atoms): 683 to 769 s each on 16 vCPUs (AMD EPYC).", "RPBE single point in VASP, after a rough start in RPBE, 2 runs (126 to 128 atoms): 418 to 500 s each on 16 vCPUs (AMD EPYC, Intel Xeon).", "HSE06-D3(BJ) single point in VASP, after a rough start in RPBE, 2 runs (126 to 128 atoms): 1,670 to 2,880 s each on 32 vCPUs (AMD EPYC, Intel Xeon).", "r²SCAN+rVV10 force constants by finite differences in VASP, 2 runs (126 to 128 atoms): 10,785 to 12,124 s each on 32 vCPUs (AMD EPYC, Intel Xeon).", "r²SCAN+rVV10 force constants by finite differences in VASP (2 atoms): 359 s on 8 vCPUs (AMD EPYC)."]}